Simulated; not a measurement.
{"formula": "MgWO4", "space_group": "Pbcn", "property": "band gap", "method": {"name": "HSE06, without phonons or spin–orbit coupling, but for the values that name the coupling", "program": "dft"}, "notes": ["HSE06's band edges were sought on its k-mesh, at points where the ground state's bands lie at or near their edges, and where its own levels pointed to a narrower gap. So a place that symmetry doesn't fix is usually taken from those bands, and is only rough.", "The change that spin–orbit coupling makes to the gap is from HSE06 made self-consistent with it.", "Coordinates of k are in the reciprocal axes of the conventional cell."], "caution": "The crystal's structure or ground state is in some doubt; see the notes after the results.", "structure": {"cell": {"a": 4.691, "b": 5.733, "c": 9.952}, "sites": [["Mg", "4a", 0, 0, 0], ["W", "4c", 0, 0.3546, 0.25], ["O", "8d", 0.1941, 0.2765, 0.0953], ["O", "8d", 0.2425, 0.0484, 0.3258]], "relaxed_in": "r²SCAN", "starting_structure": "a calculated one from the Alexandria database"}, "values": {"band_gap_eV": 4.44, "gap_type": "indirect, but nearly direct", "valence_top_at": "near k = (0.14, 0, 0)", "conduction_bottom_at": "near k = (0, 0.2, 0)", "least_direct_gap_eV": 4.46, "least_direct_gap_at": "near k = (0.14, 0, 0)", "band_gap_with_spin_orbit_eV": 4.36, "least_direct_gap_with_spin_orbit_eV": 4.38}, "measured": ["Measured on MgWO4 (wolframite, monoclinic, P2/c): band gap 4.06 eV.", "Measured on MgWO4 (P2/c): band gap 4.95 eV (77 K, excitation threshold of thermally stimulated luminescence).", "Measured on MgWO4 (wolframite, P2/c): band gap 4.06 eV (direct, optical absorption)."], "ground_state": {"method": "r²SCAN", "program": "dft", "energy_above_hull_meV_per_atom": 49, "band_gap_eV": 3.39, "band_gap_with_spin_orbit_eV": 3.31, "magnetic_order": "none"}, "notes_on_the_results": {"notes": ["At their nearest, the two edges' k-points lie 0.29 Å⁻¹ apart.", "The remaining notes are on the crystal's structure and ground state.", "The crystal lies 49 meV per atom above another structure of this formula, a measured one (COD 9013903) in space group P2/c."], "on_the_method": {"known_error": "In our tests on 35 oxides of early transition metals to which it gave over 4 eV, HSE06's gap was always wider than the measured one, mostly an edge of absorption, by 1.0 eV on average."}}, "run_times": {"this_property": ["HSE06 single point with band energies, 2 runs (24 atoms): 16 s (24 k-points, bands at 6 k-points) and 19 s (18 k-points, bands at 3 k-points) on 16 vCPUs (AMD EPYC).", "HSE06+SOC single point with band energies (24 atoms, 18 k-points, bands at 3 k-points): 71 s on 32 vCPUs (AMD EPYC).", "Together these used 47 vCPU-minutes."]}}